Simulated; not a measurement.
{"formula": "SrClF", "space_group": "P4/nmm", "property": "the elastic constants, and the bulk, shear and Young's moduli", "method": {"name": "small strains, starting from the crystal as relaxed in optB86b-vdW", "program": "VASP 6.6.1", "run_in": "optB86b-vdW", "as_run": ["VASP strained the relaxed crystal, in optB86b-vdW."], "in_general": "The cell is strained slightly along each independent direction, its atoms are relaxed, and the elastic constants are read from the stresses, in the ground state's own method and magnetic order. The moduli are Hill's means for a dense polycrystal at 0 K. They say how a perfect crystal gives at first, and nothing of when it yields or breaks. Our DFT code, VASP or ABINIT gives the forces and stresses, and our own scripts fit the constants to them. Outside our DFT code they also relax the atoms, and they correct VASP's stress for its cutoff."}, "notes": ["VASP strained the relaxed crystal, in optB86b-vdW."], "structure": {"origin_choice": 2, "cell": {"a": 4.11, "c": 6.96}, "sites": [["Sr", "2c", 0.25, 0.25, 0.2021], ["Cl", "2c", 0.25, 0.25, 0.6438], ["F", "2a", 0.75, 0.25, 0]], "relaxed_in": "optB86b-vdW", "starting_structure": "a measured one from the Crystallography Open Database"}, "values": {"bulk_modulus_in_GPa": 55, "shear_modulus_in_GPa": 28, "Young's_modulus_in_GPa": 71}, "notes_on_the_results": {"notes": ["Elastic constants in GPa (atoms relaxed under strains of about 1%, x along a and y in the plane of a and b): C₁₁ = 93.1, C₁₂ = 29.9, C₁₃ = 41.9, C₃₃ = 78.1, C₄₄ = 29.1, C₆₆ = 32.2.", "A polycrystal, by Hill's mean: bulk modulus 54.6 GPa, shear modulus 27.5 GPa, Young's modulus 70.7 GPa, Poisson's ratio 0.28."]}, "run_times": {"this_calculation": ["The learned potential PET-OMat, finite-difference Hessian to precondition DFT's relaxation, 4 runs (6 atoms): 5 to 6 s each on 4 vCPUs (AMD EPYC), summing to 23 s.", "VASP, optB86b-vdW relaxation in a fixed cell for the elastic constants, 4 runs (6 atoms, 150 k-points, 2 steps): 66 to 80 s each on 16 vCPUs (AMD EPYC), summing to 4.7 min.", "Together these used 77 vCPU-minutes."]}}